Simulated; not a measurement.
{"film": "amorphous In₂O₃ (in cells of 150 atoms)", "defect": "one added H", "series": "Added H atoms in amorphous In₂O₃ (in cells of 150 atoms), from site to site", "method": "Plane-wave PAW DFT in our DFT code, at the one k-point (¼, ¼, ¼) and at the film's own fixed lattice. r²SCAN found the structures, with the middle of a smooth cutoff at 330 eV in the searches and then at 540 eV. HSE06, DD-PBE0 and HISS are single points at those structures, at 510 eV. DD-PBE0 has 1/ε∞ = 0.238 of exact exchange, by the film's calculated ε∞, and HISS is a double range-separated hybrid. An even number of electrons was relaxed without spin, and then tested for a lower magnetic state in r²SCAN, but in the hybrids only at saddles with a narrow gap. \"HSE06, relaxed\" is no single point, but has each structure converged again in HSE06. At each charge DFT relaxed starting structures about the site, and for a full shell that stayed there a learned potential proposed more. The lowest form at the site was taken, which needn't be the lowest in the cell. Where hops were searched, it then settled, step by step, into any lower minimum that it reaches with its electrons kept, either over less than 0.2 eV or, if that minimum is no hop away, by a way no higher than its lowest hop. Values are for the settled form unless they say otherwise. H was searched throughout one sphere, of radius 3.5 Å about an O, so its forms lie at different places. At +1 it's a hydroxyl. At −1 it was searched as H⁻ on metal, and separately as a hydroxyl beside two electrons that metals trap within 4.2 Å of the H, and a level takes the lower of those in each method unless it says otherwise. That second search mostly began by drawing two metals together as the O between them made way, or by making room for a lone pair on any Sn, Sb or Ge. It had no learned potential, hops or settling, so how fast its form arises is unknown, and charge 0 wasn't started from it. A formation energy has the Fermi level at the conduction edge, counts O from ½O₂ and H from ½H₂ at rest, and has Kumagai and Oba's correction for a charge's images. A level (q/q′) is the Fermi level at which those charges tie. Levels are counted from the same method's conduction edge in the perfect cell, with its atoms at rest, so a negative one is in the gap and a positive one in the band. That edge is at Γ, from a 2×2×2 mesh. Electrons that spread over more than a quarter of the atoms are the band's, and give no value. Atoms' shares and charges, lengths and harmonic wavenumbers are r²SCAN's. A free energy adds the ideal gas and three modes for each atom that comes or goes, and no other change in the film's vibrations or edges. To see whether the glass itself had relaxed, each full shell's form was undone, with any missing O put back in the best of up to 25 holes. A form one hop away wasn't, and may include such a gain. It's the end of one of the lowest few hops, and others may end lower. A metal counts as bonded to O and to H within 2.65 and 2.45 Å for In. A bond to O is broken or made if it passes that by 0.15 Å on both sides. Coordinates are in Å from the O, the vacant site, the H or the middle of two H.", "film's_making": "The film is modelled by 6 cubic and periodic cells of 150 atoms, with no surface and no hydrogen of their own. They're fully oxidised (In at +3), so no cation dopes them, and they have no carriers. A learned potential cooled each from a melt, at 30 K/ps from 1,900 to 700 K, at no pressure. 6 more of this film's cells were dropped for beginning to crystallise. r²SCAN relaxed the cells to zero pressure, though a cube keeps a shear stress, mostly of 1 to 2 GPa, and aged them: it put a vacancy (neutral, and +2) or a proton at each O, or a hydride beside each metal atom, relaxed, undid that and relaxed again, and kept forms that were over 0.04 eV lower with no O–O or metal–metal bond. A wider search can still find lower ones. A sputtered or ALD film isn't made so, and its structure may differ.", "known_errors": "A random sample of defects was repeated, across some tens of amorphous oxides of In or Sn with various other cations. At the same structures, 34 r²SCAN levels differed in VASP by 0.03 eV, and 70 formation energies by 0.05 (root mean squares; 2 and 4% of the gap). From each method's conduction edge, 136 levels lay on average 0.53 eV higher in r²SCAN than in the RPA with G₀W₀'s edge, and 0.38 higher in HSE06 (20 and 14% of G₀W₀'s gap). DD-PBE0's and HISS's differed from the RPA's by 2 and 4% of it (root mean squares), though their gaps are 19 and 23% wider. None of those was a one-electron level, or that of a hydroxyl's own search. At 16 sites in ten oxides with other cations than In, Ga and Zn, about 50% more starts were added to r²SCAN's search for a hydroxyl at −1. Fourteen kept their energy within 0.05 eV. One came out 0.09 eV higher, and one 0.74 lower, which lowers its level by about a third of r²SCAN's gap. The following tests are of the same methods in amorphous In–Ga–Zn oxides. At 34 sites r²SCAN's search was repeated with twice the effort and another seed. Of their 60 forms, 49 kept their energy within 0.05 eV. Seven came out lower, by up to 0.4 eV (about 30% of r²SCAN's gap), and four higher, by up to 0.75. Forms in five compositions were relaxed again in cells eight times as large, in r²SCAN at the lower cutoff and with no new search. Some bare vacancies then gave their electrons to the band, and fell by 0.4 to 1.5 eV (30% of r²SCAN's gap or more), so the small cell can hold forms that a film wouldn't. They were all three neutral ones whose filled level lay within 0.3 eV of the conduction edge, three of 13 from there to 0.7, and seven of nine at +1 within 0.6, but none of 13 deeper forms. With electrons kept at the defect, 39 levels moved by 0.05 eV (root mean square; 4% of that gap), and 81 formation energies by 0.06, but 20 others, in which more than five atoms move over 0.5 Å, by 0.18 (15%). Those tests were made before the hydroxyl was searched at −1. With about twice the starts its energy stayed within 0.05 eV at 17 of 24 sites, fell at six, by up to 0.3 eV (about 25% of r²SCAN's gap), and rose at one, by 0.4. A site then also starts from the whole cell's other minima, which lowered about one in eight, by a median of 0.3 eV and up to 1.2. Others may be missed by as much. In cells eight times as large, 20 forms with two electrons trapped beside one H were relaxed again too. Five of the nine whose filled level lay over r²SCAN's conduction edge or within 0.3 eV of it gave them to the band, but none of 11 deeper ones. With their electrons kept, their levels moved by 0.05 eV (root mean square; 3% of r²SCAN's gap). With the hydroxyl, 13 r²SCAN levels differed in VASP by 0.02 eV (2% of the gap), and 11 lay on average 0.57 eV over the RPA's, HSE06's 0.36 over, DD-PBE0's 0.04 under and HISS's 0.06 over (19, 12, 1 and 2% of G₀W₀'s gap). The correction for images puts its whole charge at the H, which by a model of two point charges lowers its level by about 0.02 eV.", "lab_check": "Nothing that this method gives for defects in this film has been checked against measurements. Against six measured amorphous oxides with Sn or Mg, HSE06's gaps were on average 31% too narrow, and HISS's and DD-PBE0's 12 and 15% off (root mean squares). What follows is of the same method in oxides of In, Ga and Zn alone. We found no measured thermodynamic level or formation energy of this defect in an amorphous film, so those and their trends with composition are unchecked. r²SCAN and HSE06 make H a shallow donor in crystalline ZnO, In₂O₃ and β-Ga₂O₃, as H or muonium is observed to be, while DD-PBE0 and HISS put its (+1/−1) level 0.3 eV under β-Ga₂O₃'s conduction edge. In dense amorphous InGaZnO₄ each method makes the lowest H⁺ stabler than the lowest H⁻ up to the conduction edge, in all eight cells, and in HSE06 no neutral atom was stable at any of 58 sites, as measured carriers and muons imply. A hydroxyl beside two trapped electrons, which was searched after that check, is stabler than the cell's lowest H⁺ at the edge in one of them in DD-PBE0 and HISS, and in none in r²SCAN or HSE06. With no bar set, H⁻'s filled level there (at the 50 or so sites where it stood out from the valence band) was on average 27% shallower in HSE06 than a measured state that grows with H but may be OH's, and 3 to 6% deeper in HISS and DD-PBE0. Five of hydrogen's harmonic wavenumbers in crystalline ZnO and In₂O₃ were 5.3% from measured ones in r²SCAN (root mean square, with the stretches' anharmonicity taken out), which just misses our bar of 5%. HSE06's gap of amorphous InGaZnO₄ is 21% under measured ones, and DD-PBE0's and HISS's are 8 to 9% over.", "cell": {"atoms": "In60 O90", "side_Å": 12.49, "film's_density_g/cm³": 7.01}, "site": "cell 5, site 123, an O that was chosen at random, apart from its cell's others", "cell's_gap_eV": {"r²SCAN": 0.99, "HSE06": 1.89, "DD-PBE0": 2.47, "HISS": 2.83, "HSE06, relaxed": 1.95}, "calculated_static_permittivity_in_the_correction": 16.6, "charges": [{"charge": "+1", "starting_structures": "57, of which 9 went to another place or bonding", "hydrogen_is": "a hydroxyl", "hydrogen": [{"nearest_O_Å": 0.979, "next_O_Å": 2.14, "between_those_O_Å": 3.05, "nearest_O's_metals": "In at 2.20 Å (6 O), In at 2.24 Å (6 O), In at 2.33 Å (6 O)", "Bader_charge_e": 0.6}], "from_the_chosen_site_Å": 3.31, "film's_change": {"furthest_move": "In by 0.21 Å"}, "atoms_within_3.5_Å_xyz": "H 0.00 0.00 0.00; O -0.14 0.96 -0.11; O 1.05 -1.71 0.74; O -1.80 -1.40 -0.35; In -0.21 1.39 2.04; O 1.07 -0.68 -2.14; O -1.05 -0.64 2.35; In 1.44 1.60 -1.57; In -0.96 -1.24 -2.23; In -2.39 1.45 -0.47; In -0.86 -2.45 1.18; In 2.45 -1.78 -0.87; O 1.94 1.34 2.18; O -2.19 0.41 -2.43; O 3.14 0.55 -0.87; O -2.29 1.80 1.66", "H's_wavenumbers_cm⁻¹": [3506, 1038, 742], "formation_energy_eV": {"r²SCAN": -1.46, "HSE06": -1.31, "DD-PBE0": -1.06, "HISS": -0.89, "HSE06, relaxed": -1.28}, "of_which_the_images'_correction_in_r²SCAN_eV": 0.09, "to_add_for_a_free_energy_eV": {"for its H, against 0.05 bar of H₂": {"100 °C": 0.44, "250 °C": 0.57}}}, {"charge": "0", "searched_without": "any start from the hydroxyl beside trapped electrons, which with one electron may be a form too, and the lowest", "starting_structures": "2, of which 2 gave electrons to the conduction band", "no_form": "r²SCAN found none here, and the hybrids weren't tried."}, {"charge": "−1", "searched_as": "H⁻ on metal", "starting_structures": "45, of which 27 gave electrons to the conduction band and 1 went to another place or bonding", "hydrogen_is": "H on metal", "hydrogen": [{"nearest_O_Å": 2.293, "its_metals": "In at 1.83 Å (5 O), In at 1.84 Å (5 O)", "Bader_charge_e": -0.45}], "from_the_chosen_site_Å": 3.03, "film's_change": {"furthest_move": "O by 1.12 Å", "move_over_0.5_Å": "1 O", "bonds_broken": "2 In–O", "bonds_made": "2 In–O"}, "atoms_within_3.5_Å_xyz": "H 0.00 0.00 0.00; In 0.02 1.75 0.56; In 0.66 -1.72 -0.04; O 1.11 1.55 -1.28; O -1.45 -2.00 -0.05; O -1.76 0.58 1.73; In 0.01 0.34 -2.60; O 0.95 -1.27 2.11; O -1.89 0.63 -1.75; In -2.79 -0.39 0.07; O 2.70 -0.92 -0.06; O 0.74 -1.58 -2.28; O 0.93 1.42 2.41; In -0.43 -0.18 3.25; In 2.67 0.07 1.95; O -1.63 3.05 0.29", "H's_wavenumbers_cm⁻¹": [1798, 822, 700], "highest_filled_Kohn–Sham_level_with_over_8%_on_H,_where_near_or_over_the_valence_edge_eV": {"r²SCAN": -0.51, "HSE06": -1.25, "DD-PBE0": -1.82, "HISS": -2.04, "HSE06, relaxed": -1.33}, "formation_energy_eV": {"r²SCAN": 2.44, "HSE06": 2.36, "DD-PBE0": 2.1, "HISS": 2.03, "HSE06, relaxed": 2.33}, "of_which_the_images'_correction_in_r²SCAN_eV": 0.06, "a_lower_form_one_hop_away": {"hop": "H moves among the metals", "barrier_in_r²SCAN_eV": 0.98, "formation_energy_eV": {"r²SCAN": 2.17, "HSE06": 2.08, "DD-PBE0": 1.82, "HISS": 1.71, "HSE06, relaxed": 2.04}}, "to_add_for_a_free_energy_eV": {"for its H, against 0.05 bar of H₂": {"100 °C": 0.32, "250 °C": 0.44}}}, {"charge": "−1", "searched_as": "a hydroxyl beside two trapped electrons", "starting_structures": "87, of which 78 gave electrons to the conduction band and 1 trapped their charge elsewhere in the film", "hydrogen_is": "a hydroxyl", "hydrogen": [{"nearest_O_Å": 1.025, "next_O_Å": 1.46, "between_those_O_Å": 2.47, "nearest_O's_metals": "In at 2.17 Å (5 O), In at 2.20 Å (6 O), In at 2.54 Å (6 O)", "Bader_charge_e": 0.6}], "trapped_electrons": {"of_the_highest_filled_level": "In with 3 O has 17% (and gains 0.53 e), In with 4 O has 15% (and gains 0.51 e)", "closest_of_those_metals": "In–In at 2.87 Å, against 3.60 in the perfect film"}, "from_the_chosen_site_Å": 3.16, "film's_change": {"furthest_move": "O by 2.11 Å", "move_over_0.5_Å": "3 O and 1 In", "bonds_broken": "4 In–O", "bonds_made": "1 In–O"}, "atoms_within_3.5_Å_xyz": "H 0.00 0.00 0.00; O -0.36 -0.72 0.63; O 0.77 0.92 -0.83; In 1.08 -1.91 -0.47; In -0.31 2.37 0.18; In -2.51 -0.24 0.63; In 0.03 0.35 2.90; O 1.94 0.58 2.11; In 2.74 1.05 0.26; O -2.50 -0.32 -1.59; O -2.34 1.88 0.11; O 0.25 -0.30 -3.06; O 3.05 -1.03 -0.11; O -2.00 0.29 2.56; O -0.16 2.48 2.29; O -0.45 -2.99 -1.54; In -1.46 0.88 -2.97", "H's_wavenumbers_cm⁻¹": [2524, 1388, 989], "trapped_electrons'_Kohn–Sham_level_eV": {"r²SCAN": -0.15, "HSE06": -0.67, "DD-PBE0": -1.23, "HISS": -1.23, "HSE06, relaxed": -0.73}, "formation_energy_eV": {"r²SCAN": 2.64, "HSE06": 2.43, "DD-PBE0": 2.17, "HISS": 2.22, "HSE06, relaxed": 2.38}, "of_which_the_images'_correction_in_r²SCAN_eV": 0.06, "to_add_for_a_free_energy_eV": {"for its H, against 0.05 bar of H₂": {"100 °C": 0.42}}, "relaxed_at_+1,_in_r²SCAN_at_the_lower_cutoff": {"over_the_form_given_at_+1_eV": 2.75, "film's_furthest_atom_from_its_first_place_Å": 2.07}}], "level_(+1/−1)_from_the_conduction_edge_eV": {"r²SCAN": 1.95, "HSE06": 1.84, "DD-PBE0": 1.58, "HISS": 1.46, "HSE06, relaxed": 1.8}, "that_level_with_each_form_at_−1_eV": {"searched as H⁻ on metal": {"r²SCAN": 1.95, "HSE06": 1.84, "DD-PBE0": 1.58, "HISS": 1.46, "HSE06, relaxed": 1.8}, "searched as a hydroxyl beside two trapped electrons": {"r²SCAN": 2.05, "HSE06": 1.87, "DD-PBE0": 1.62, "HISS": 1.56, "HSE06, relaxed": 1.83}}, "that_level_with_the_lower_forms_one_hop_away_eV": {"r²SCAN": 1.82, "HSE06": 1.69, "DD-PBE0": 1.44, "HISS": 1.3, "HSE06, relaxed": 1.66}, "stable_charge_at_the_conduction_edge,_before_any_hop": {"r²SCAN": "+1", "HSE06": "+1", "DD-PBE0": "+1", "HISS": "+1", "HSE06, relaxed": "+1"}, "those_methods_agree_on_it": true, "notes": ["In the first form at −1, the film doesn't go back once the defect is undone, but in r²SCAN stays 0.05 eV over where it began.", "In the second form at −1, in r²SCAN, the highest filled level lies over the conduction edge or within 0.3 eV of it, so in a larger cell the band may take its electrons.", "In the second form at −1, the film doesn't go back once the defect is undone, but in r²SCAN stays 2.76 eV over where it began."], "note_on_the_runs": "A run of rough relaxations has up to four, with the time of all and the steps of the longest.", "run_times": ["rough r²SCAN relaxations of a search, in our DFT code, 58 runs (150 to 151 atoms): 38 to 1,527 s each on 4 vCPUs (AMD EPYC, Intel Xeon).", "relaxations with a learned potential, and not DFT, 2 runs (151 atoms): 3 to 8 s each on one shared H100.", "r²SCAN relaxation and single point, in our DFT code, 6 runs (150 to 151 atoms): 117 to 335 s each on 8 vCPUs (AMD EPYC, Intel Xeon).", "single points in HSE06, DD-PBE0, HISS, with the search for lower states, in our DFT code, 3 runs (151 atoms): 703 to 1,243 s each on 16 vCPUs (AMD EPYC, Intel Xeon).", "HSE06 relaxation and single point, in our DFT code, 3 runs (151 atoms): 317 to 1,214 s each on 16 vCPUs (AMD EPYC, Intel Xeon).", "r²SCAN force constants by finite differences, in our DFT code, 3 runs (151 atoms): 122 to 900 s each on 8 vCPUs (AMD EPYC, Intel Xeon).", "the molecule H₂ in each method, in our DFT code (2 atoms): 105 s on 8 vCPUs (AMD EPYC).", "single points in HSE06, DD-PBE0, HISS, with the search for lower states, in our DFT code (150 atoms): 38 s on one H100.", "HSE06 relaxation and single point, in our DFT code (150 atoms): 22 s on one H100.", "single points in r²SCAN, HSE06, DD-PBE0, HISS, with the search for lower states, in our DFT code (150 atoms): 1,859 s on 32 vCPUs (AMD EPYC).", "single points in HSE06, with the search for lower states, in our DFT code (150 atoms): 947 s on 32 vCPUs (AMD EPYC)."]}